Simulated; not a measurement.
{"material": "amorphous Si₈₉Al₁₁ oxide", "nominal_atomic_percent": {"Al": 3.74, "O": 66.04, "Si": 30.22}, "how_its_cells_were_made": "The learned potential PET-MAD-S 1.6 cooled 6 melts of about 101 atoms (starting temperature 3900 to 4500 K) at 85 to 99 K/ps, with its pressure corrected to DFT's, to 45% of their starting temperature, and then to 300 K in a few ps. VASP, in r²SCAN+rVV10 without spin, then relaxed each glass's atoms and volume at 0 K. Springs kept the hot anions from pairing. So fast a quench leaves more disorder than a real glass has, and the composition may really crystallise or unmix.", "cell": "Number 4 of 6. One cell's values scatter about the glass's.", "atoms_in_the_cell": {"Al": 4, "O": 68, "Si": 31}, "structure": {"method": "A learned potential's quench, last relaxed in r²SCAN+rVV10 by our DFT code.", "cubic_cell_side_angstrom": 11.493, "positions_angstrom": {"Al": [[8.13, 10.72, 2.56], [6.92, 1.91, 4.39], [1.66, 1.45, 1.99], [10.61, 5.99, 8.04]], "O": [[8.88, 5.41, 4.15], [2.38, 2.74, 1.09], [3.97, 8.39, 3.89], [11.42, 10.4, 3.79], [7.61, 2.4, 9.7], [2.85, 4.62, 10.86], [5.06, 6.04, 10.66], [8.92, 9.48, 3.45], [10.93, 7.78, 3.62], [7.23, 10.06, 1.25], [11.37, 1.89, 1.48], [5.28, 5.86, 7.71], [0.82, 11.1, 8.69], [7.65, 6.34, 11.2], [11.1, 11.38, 11.11], [9.66, 4.05, 1.98], [4.81, 4.4, 1.19], [2.76, 5.07, 7.74], [5.2, 10.87, 5.78], [1.62, 7.98, 5.03], [5.36, 2.59, 4.01], [9.3, 4.36, 10.31], [8.11, 7.46, 5.77], [4.39, 4.12, 5.94], [7.21, 5.01, 6.11], [1.08, 1.92, 7.64], [1.37, 1.17, 3.66], [9.65, 5.59, 6.72], [7.06, 1.21, 5.99], [6.06, 8.44, 11.01], [3.45, 9.12, 6.51], [2.55, 10.44, 3.84], [3.68, 9.6, 1.41], [7.21, 4.64, 2.22], [7.07, 0.05, 3.84], [1.09, 2.81, 10.15], [6.69, 10.83, 10.26], [2.9, 3.74, 3.87], [3.1, 0.14, 7.35], [1.41, 5.93, 3.38], [1.74, 8.32, 2.44], [3.65, 6.61, 5.8], [5.85, 6.76, 1.59], [10.13, 9.16, 5.74], [8.57, 9.02, 10.63], [9.4, 0.15, 1.78], [8.25, 2.83, 3.83], [5.33, 1.18, 9.06], [11.0, 9.11, 9.7], [0.41, 4.34, 0.65], [5.07, 5.21, 3.66], [4.98, 10.19, 8.37], [7.59, 5.49, 8.7], [0.2, 4.37, 8.17], [1.79, 9.81, 10.81], [1.15, 4.64, 5.67], [9.71, 6.78, 9.48], [5.21, 3.44, 10.3], [8.94, 8.72, 7.99], [9.45, 1.94, 11.38], [6.17, 3.39, 7.86], [10.23, 2.36, 8.93], [0.36, 3.63, 3.3], [0.99, 11.35, 5.95], [4.08, 11.06, 10.75], [7.63, 10.03, 6.13], [2.13, 0.1, 1.1], [0.6, 6.65, 7.49]], "Si": [[0.3, 2.79, 8.75], [8.47, 5.7, 10.01], [1.01, 7.47, 3.6], [6.58, 4.91, 7.58], [8.49, 4.22, 3.1], [1.72, 3.62, 11.43], [4.45, 3.85, 4.35], [1.21, 11.23, 4.34], [0.45, 10.39, 10.11], [4.45, 4.6, 11.12], [1.29, 5.24, 7.16], [1.49, 4.48, 4.08], [6.07, 2.58, 9.24], [6.76, 11.21, 5.5], [9.12, 2.74, 10.05], [6.12, 6.93, 0.0], [3.22, 8.08, 5.32], [10.34, 9.23, 4.11], [2.94, 10.52, 0.27], [5.73, 5.26, 2.21], [4.19, 10.48, 6.98], [3.03, 9.24, 2.85], [8.51, 5.89, 5.65], [10.3, 0.83, 0.69], [8.69, 8.85, 6.38], [4.03, 5.43, 6.8], [11.16, 3.55, 1.85], [7.15, 9.63, 11.23], [9.53, 8.54, 9.46], [5.24, 11.17, 9.63], [1.49, 0.35, 7.4]]}}, "density": {"method": "The volume that VASP's r²SCAN+rVV10 gave after the learned potential's quench.", "known_error": "It was 4% from the measured density (root mean square) in 45 oxide glasses and dense films.", "g_per_cm3": 2.26}, "thermal_conductivity": {"method": "Calculated by the harmonic theory of Allen and Feldman, in r²SCAN+rVV10 without spin, by our plane-wave PAW DFT code. That relaxed the cell's atoms again at its volume, to 0.003 eV/Å, and found its force constants by perturbation theory, at 500 eV and Γ. They were interpolated to 4×4×4 wavevectors, with the long-ranged forces of the Born charges. A mode's diffusivity sums its couplings to the others by the heat flux, and we gave that sum's delta function a Gaussian's standard deviation of 1.4 meV, which is four spacings of the lower half of the modes. The modes have Bose–Einstein statistics, and the structure is frozen at every temperature. Anharmonicity, the long free paths of sound waves, any electrons' heat and a film's interfaces are left out.", "known_error": "It usually reads low, and it failed its check on films. For about 55 bulk oxide glasses at room temperature, it gave a median 0.8 of the measured value, and 0.65 to 1.1 for eight in ten. About a quarter of those were measured as diffusivities, which we multiplied by our own heat capacities. For 19 oxide and nitride films the median was 0.8 too, but that range was 0.5 to 1.6, and it predicted the changes between one laboratory's films no better than assuming none. In–Zn and In–Ga–Zn oxides read 0.45 to 0.75, and no oxide of Hf or Zr could be checked. Other temperatures are nearly unchecked, and the cold values can be much lower still, as Si₃N₄'s was at 100 K.", "at_300_k_w_per_m_k": 0.988, "along_x_y_and_z_at_300_k_w_per_m_k": [1.1, 0.897, 0.969], "by_temperature_w_per_m_k": {"100 K": 0.491, "150 K": 0.684, "200 K": 0.818, "250 K": 0.915, "300 K": 0.988, "400 K": 1.09, "500 K": 1.15, "600 K": 1.19}}, "dielectric_response": {"method": "Perturbation theory in r²SCAN+rVV10 by our DFT code, on a shifted 2×2×2 mesh, with the ions' part from the harmonic modes at Γ. One soft mode can dominate that part in a cell.", "known_error": "These weren't themselves checked against measurements. In 356 oxide cells both constants were a median 2% above those of a method in VASP, whose static constant erred by about 25% against measured oxides. That one was 1.6 to 1.8 times too high for five of nine films with much La or Zr, and only 0.4 to 0.6 of the four highest measured constants, those of Nb₂O₅, SrTa₂O₆, LaLuO₃ and a bismuth borate.", "electronic_dielectric_constant": 2.18, "static_dielectric_constant": 4.04, "mean_born_charges_e": {"Al": 2.64, "O": -1.61, "Si": 3.2}}, "run_times": ["r²SCAN+rVV10 relaxation, perturbation theory with a field and Allen–Feldman sums in our DFT code (103 atoms): 546 s on 16 vCPUs (AMD EPYC)."]}